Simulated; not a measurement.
{"formula": "Pu7SbBr12", "space_group": "R-3", "property": "magnetic ordering temperature, exchange couplings and magnons", "method": {"name": "r²SCAN linear response, with a classical Monte Carlo", "program": "The DFT code and UppASD 6.0.2", "known_error": "Our tests had too few crystals with such spins to give its error, but a weak ferromagnet's temperature can be over ten times too high."}, "notes": ["These values belong to the calculated collinear order, which may well not be the real one, and another order would have others.", "The spins are turned slightly, with all the electrons free to relax, and the energy is mapped on E = −Σ J e·e over pairs of unit vectors, so a positive J favours parallel spins.", "The response is on a k-mesh of 125 points, with 212 empty bands and a smearing of 0.1 eV.", "The response leaves out the U with which the crystal was relaxed.", "The Curie–Weiss temperature is much rougher than an ordering temperature, and can have the wrong sign where couplings compete.", "An element's sites are numbered as they come in the structure.", "The remaining notes are on the crystal's structure and ground state.", "The ground state's moments on plutonium are the spins alone, without the orbital moments that spin–orbit coupling brings. The real moments on plutonium, and their order, may be quite different, and in many such metals they vanish.", "r²SCAN+U can choose the wrong magnetic order, or give one to a crystal that really has none."], "caution": "Some of these results are doubtful; see the notes after them.", "structure": {"cell": {"a": 15.776, "c": 10.723}, "sites": [["Pu", "3a", 0, 0, 0], ["Pu", "18f", 0.0418, 0.1793, 0.3315], ["Sb", "3b", 0, 0, 0.5], ["Br", "18f", 0.0292, 0.5831, 0.1587], ["Br", "18f", 0.0405, 0.1693, 0.8313]], "relaxed_in": "r²SCAN+U (U = 1 eV on Pu)", "starting_structure": "a calculated one from the Alexandria database"}, "values": {"curie_temperature_K": null}, "ground_state": {"method": "r²SCAN+U", "program": "dft", "energy_above_hull_meV_per_atom": 0, "magnetic_order": "ferromagnetic"}, "notes_on_the_results": {"notes": ["Because of the f moments of Pu, none of the figures below is given as a value.", "An oxide or a halide without a gap is often a false metal, whose couplings can be far from the real crystal's.", "In this calculation it is a metal. Its spins are Pu1 5.91 and Pu2 5.86 μB, with what they induce around them. The moment on Sb (0.13 μB) counts as induced, and not as a spin. Spin–orbit coupling is left out, and the functional describes the f moments of Pu badly, so what follows may be far from the truth.", "The chief couplings in meV, each with the first atom's number of such neighbours: Pu1–Pu2 +10.0 (6 at 4.38 Å); Pu2–Pu2 +10.9 (4 at 4.43 Å), +6.6 (1 at 4.47 Å), +3.4 (2 at 6.05 Å), +8.0 (1 at 6.27 Å).", "All of one atom's couplings add up to: Pu1 +63.4, Pu2 +78.0 meV. The model fades them out between 7 and 14 Å, and each sum is of the faded ones, though the chief couplings are given whole.", "In the model this order is stable against every small turn, so no spiral, canting or other order lies lower.", "In a classical Monte Carlo (UppASD) it orders at 193 K, against 295 K in mean field. The Curie–Weiss temperature is +294 K.", "Magnons, by UppASD's linear spin-wave theory without anisotropy: their band is 36 meV wide, and the stiffness D of ħω = Dq² is 82 meV Å², the geometric mean of three principal values that run from 73 to 100. That is an exchange stiffness A of 1.8 pJ/m. The higher magnons would be broadened by the electrons' spin flips.", "The remaining notes are on the crystal's structure and ground state.", "The crystal comes out as a metal with its U, which suits insulators: a U favours moments, and an order of charges or orbitals that would open a gap can be missed.", "Spin–orbit coupling takes the ground state's density of states at the Fermi level from 0.32 to 0.77 per eV per atom. So large a change may come from a sharp peak, and is then unreliable."]}, "run_times": {"this_property": ["r²SCAN single point (20 atoms, 3×3×3 k-mesh, spin-polarised, light settings): 40 s on 16 vCPUs (Intel Xeon).", "r²SCAN single point with exchange couplings (20 atoms, 5×5×5 k-mesh, spin-polarised): 33 min on 32 vCPUs (Intel Xeon).", "UppASD, classical Heisenberg Monte Carlo temperature scan with the model's ground state and spin waves (7 spins and 376 couplings per cell, supercells of some thousands of spins): 18 s on 16 vCPUs (Intel Xeon).", "Together these used 18 vCPU-hours."]}}